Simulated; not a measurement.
{"formula": "Rb3Np2PuS6", "space_group": "C2/m", "property": "band gap", "method": {"name": "HSE06, without phonons or spin–orbit coupling", "program": "dft", "known_error": "We have no test on such magnets, and in our tests on four magnetic dioxides of actinides HSE06 missed the measured gap by 0.3 eV on average."}, "notes": ["The least direct gap is taken within one spin.", "Spin–orbit coupling, which is left out, splits a partly filled f shell, and may change this gap markedly.", "Coordinates of k are in the reciprocal axes of the conventional cell.", "The remaining notes are on the crystal's structure and ground state.", "A partly filled 5f shell has several states in r²SCAN, and a calculation can end in one that is up to 0.1 eV per atom above the lowest, with another gap and another ranking of the magnetic orders.", "The ground state's moments on neptunium and plutonium are the spins alone, without the orbital moments that spin–orbit coupling brings. The real moments on neptunium and plutonium, and their order, may be quite different, or they may vanish.", "r²SCAN puts the filled 5f levels of neptunium and plutonium too high and the empty ones too low, so the real gap may be much wider than r²SCAN's.", "r²SCAN+rVV10 can choose the wrong magnetic order, or give one to a crystal that really has none."], "caution": "Some of these results are doubtful; see the notes after them.", "values": {"band_gap_eV": 1.43, "gap_type": "indirect", "valence_top_at": "Γ", "conduction_bottom_at": "zone-boundary point k = (0.5, 0.5, −0.5)", "least_direct_gap_eV": 1.66, "least_direct_gap_at": "zone-boundary point k = (0, 1, 0)", "band_gap_with_spin_orbit_eV": null}, "structure": {"cell": {"a": 7.216, "b": 12.477, "c": 7.964, "beta": 107.62}, "sites": [["Rb", "2a", 0, 0, 0], ["Rb", "4g", 0, 0.3334, 0], ["Np", "4h", 0, 0.1664, 0.5], ["Pu", "2d", 0, 0.5, 0.5], ["S", "4i", 0.2323, 0, 0.6967], ["S", "8j", 0.2316, 0.3335, 0.6962]], "relaxed_in": "r²SCAN+rVV10", "starting_structure": "a calculated one from the Alexandria database"}, "ground_state": {"method": "r²SCAN+rVV10", "program": "dft", "energy_above_hull_meV_per_atom": 0, "band_gap_eV": 0.65, "band_gap_with_spin_orbit_eV": 0.53, "magnetic_order": "ferromagnetic", "kind_of_order_is_decided_in_this_method": false}, "notes_on_the_results": {"notes": ["Both edges belong to the majority spin.", "HSE06's state is the lower of two that were found with the d or f orbitals filled differently, by 2 meV per atom.", "HSE06 with spin–orbit coupling isn't set up here for magnets. The change that the coupling makes in r²SCAN+rVV10 would leave a gap of 1.31 eV, but what it does to this partly filled shell there needn't hold in HSE06.", "The remaining notes are on the crystal's structure and ground state.", "A run with spin–orbit coupling can settle in several states, so it was started both afresh and from the saved density of a run without the coupling. The start from the density gives the values with the coupling, since it ended 17 meV per Np or Pu atom below the fresh start, which had a gap of 0.41 eV. These starts can't rule out a still lower state. Each run that read the density was on the DFT code, and its time includes a repeat of the run that saved it.", "The magnetic order is undecided, since the states that were compared may fill their orbitals differently."]}, "run_times": {"this_property": ["HSE06 single point with band energies, 2 runs (12 atoms, 3×3×3 k-mesh, bands at 10 k-points, spin-polarised): 13 to 32 min each on 16 vCPUs.", "PBEsol+U single point, 2 runs (12 atoms, 8 k-points, spin-polarised): 15 s to 2.1 min each on 4 vCPUs (Intel Xeon).", "PBEsol+U search for the lowest filling of the orbitals (12 atoms, 8 k-points, spin-polarised, light settings): 5.5 min on 4 vCPUs (Intel Xeon).", "Together these used 13 vCPU-hours."]}}